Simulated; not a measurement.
{"formula": "MnFe3", "space_group": "I4/mmm", "property": "plasma frequency and Fermi velocity", "method": {"name": "r²SCAN", "program": "The DFT code and BoltzTraP2 26.3.1", "known_error": "In our tests on 28 metals, its plasma frequencies missed the measured ones by 13% in the median and were mostly too high, most of all in the magnets Fe and FeSn, at 1.7 and 2.6 times the measured."}, "notes": ["BoltzTraP2 interpolated the bands from 196 irreducible k-points. The sums over the Fermi surface are at 300 K, without spin–orbit coupling. The plasma frequency is Drude's, unscreened. All electrons are taken to have one mean free path λ, which isn't calculated. Correlations that make electrons heavier are left out.", "These are the figures of the magnetic order that is given, and can change much with that order.", "The remaining notes are on the crystal's structure and ground state.", "r²SCAN puts the magnetic metals Cr, Fe and Co too low in energy beside many of their compounds, so one that has been made can seem unstable, most of all where that element is among its competing phases.", "r²SCAN can give a metal moments that are too large, or that the real one lacks, and can choose the wrong order."], "caution": "The crystal's structure or ground state is in some doubt; see the notes after the results.", "structure": {"cell": {"a": 3.817, "c": 6.741}, "sites": [["Mn", "2a", 0, 0, 0], ["Fe", "2b", 0, 0, 0.5], ["Fe", "4d", 0, 0.5, 0.25]], "relaxed_in": "r²SCAN", "starting_structure": "a calculated one from the Alexandria database"}, "values": {"plasma_frequency_eV": 3.5, "rms_fermi_velocity_1e5_m_per_s": 3.68, "resistivity_times_mean_free_path_1e-16_ohm_m2": 17.2, "lowest_plasma_frequency_eV": 3.12, "highest_plasma_frequency_eV": 3.67, "resistivity_times_mean_free_path_along_best_axis_1e-16_ohm_m2": 15.6, "resistivity_times_mean_free_path_along_worst_axis_1e-16_ohm_m2": 21.4, "spin_polarisation_of_current_percent": 23}, "ground_state": {"method": "r²SCAN", "program": "dft", "energy_above_hull_meV_per_atom": 106, "magnetic_order": "ferrimagnetic"}, "notes_on_the_results": {"notes": ["The plasma frequency is 3.67 eV in the ab plane and 3.12 along c, with a root mean square of 3.50.", "The resistivity times λ is 15.6 × 10⁻¹⁶ Ω m² in the ab plane and 21.4 along c, with a harmonic mean of 17.2.", "The mean plasma frequency is 2.74 eV for the majority spin and 2.17 eV for the minority spin, which add in squares. In these sums the two spins have 0.14 and 0.28 states per eV and atom, with root-mean-square velocities of 4.96 and 2.81 × 10⁵ m/s. With one relaxation time, the current's spin polarisation is 23%, in favour of the majority spin.", "The remaining notes are on the crystal's structure and ground state.", "The crystal's relaxation moved far from the starting structure.", "The crystal's relaxation began in space group Pmmn with 8 atoms in the primitive cell, and ended within 0.03 Å of the higher symmetry of space group I4/mmm.", "In its magnetic order, a distortion shifts atoms by up to 0.03 Å, which is averaged out in the structure that is given."]}, "run_times": {"this_property": ["r²SCAN single point with band energies, 3 runs (8 atoms, 810 k-points, spin-polarised): from 9 s (bands at 84 k-points) to 21 s (bands at 320 k-points) on 16 vCPUs (AMD EPYC), summing to 46 s.", "BoltzTraP2, band interpolation and Boltzmann transport, 2 runs (8 atoms, 17 bands): 13 s (84 irreducible k-points) and 15 s (196 irreducible k-points) on 4 vCPUs (AMD EPYC).", "Together these used 14 vCPU-minutes."]}}